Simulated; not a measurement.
{"material": "amorphous SiO₂/largely crystalline HfO₂ with an oxide layer of 75% Yb and 25% Ta", "family": "dipole layers between amorphous silica and largely crystalline hafnia", "design": {"dopant": "Yb", "codopant": "Ta", "share": 25}, "added_cations_1e14_per_cm2": {"Ta": 1.81, "Yb": 5.44}, "method": "Learned potentials made this structure. NEP89 quenched the two films, and PET-MAD relaxed them, and then, with every mass set to 25 u, melted the middle of the stack at 5000 K, held it at 3200 K for 4.5 ps, cooled it to 1400 K in 9 ps and then to 100 K, and relaxed it. r²SCAN in VASP at 420 eV (PAW, Γ point, dipole correction) then relaxed it for up to 12 steps, towards 0.12 eV/Å. Atoms tagged 0 stayed where the potentials put them, and those tagged 2 moved as one body. A threshold shift is the vacuum step of a blank, which is the same stack with a layer of HfO₂, less this stack's. The learned potential is poor for open 4f shells, so it melted Lu in place of Yb, and only the DFT relaxation tells the two apart. There Yb is trivalent, with its 4f electrons held in the core, so their levels are left out of the gap. Our DFT code has no PAW file of Eu, Gd or Yb with 4f in the core, so VASP calculated these cells. The undoped ones are our DFT code's.", "check_against_measurements": "This method missed its check: for six elements, differences between mean shifts were 0.32 V off, where 0.25 was allowed and predicting no change gives 0.44. That supports a large change's direction, and not its size. The other quantities are unchecked. No measured shift was compared for Yb.", "limits": "There is no silicon channel, gate metal or fixed charge, and the layer was put at the interface by hand. The potentials have no explicit long-range electrostatics. PET-MAD's energies favour large dipoles more than r²SCAN's do, so it probably exaggerates differences between layers. The slab's free faces can set its gap. The melt's height is fixed by an assumed volume for each oxide, which the added thickness mostly repeats.", "note": "This is one small glass. Its step scatters from glass to glass by 0.6 to 1.2 V, depending on the layer, so only the mean of many is a prediction. A state's shares are of its weight inside VASP's PAW spheres, and another division would give other shares.", "zero_of_the_shifts": "The blank only adds HfO₂ to HfO₂, which should shift nothing, yet its vacuum step lies 0.26 ± 0.05 V from that of the stack with no layer, for an unknown cause. So the zero of these shifts is unsure by about that much, and those from the blank were mostly more negative than the measured ones.", "threshold_shift_of_all_cells_V": {"mean": 0.003, "standard_error": 0.075, "cells": 128, "mean_from_the_stack_with_no_layer": 0.268}, "r2SCAN": {"vacuum_step_hafnia_less_silica_eV": -1.837, "slab_gap_eV": 3.789, "highest_filled_state_shares": {"O": 0.97, "Si": 0.01, "Hf": 0.0, "Yb": 0.02, "Ta": 0.0}, "lowest_empty_state_shares": {"O": 0.16, "Si": 0.01, "Hf": 0.05, "Yb": 0.02, "Ta": 0.75}, "threshold_shift_V": 0.821, "largest_force_left_eV_per_angstrom": 0.249, "dopants": {"Ta": {"effective_coordination_number": 5.21, "oxygen_bond_angstrom": 1.94, "share_of_its_oxygens_on_Si": 0.64, "share_of_its_oxygens_on_Hf": 0.45}, "Yb": {"effective_coordination_number": 5.21, "oxygen_bond_angstrom": 2.19, "share_of_its_oxygens_on_Si": 0.33, "share_of_its_oxygens_on_Hf": 0.67}}, "Si_O_Si_bridges": 41, "oxygens_on_one_Si": 14, "O_O_bonds": 0}, "structure_from_the_learned_potentials": {"cell_angstrom": [10.5, 10.5, 30.0], "elements": "O Si O O O Si Si Si Si O O Si O O O O Si O O O O O O Si O Si O O O O O Si O O O O Si O O Si O O Si O Si Si O O O Si Si Si Si O Si Si O Si O O O Si Si O O O O O O O O O O Hf O O O Hf Hf Hf O O O Hf O O O O Hf Hf Hf Hf O Hf Hf O O O O O Hf Hf O O O Hf Hf Hf O O O O O O O Hf O O O O O O O Hf O O Hf Hf Hf O O Hf O O O O Hf O O O O O O Hf Yb O O Yb Yb Yb O Yb O Ta Ta O O O O O O O Yb O O O", "tags": "1001110111111100000110001101011101111010101110000101000111010000011100012222111221212111111121221122212122212222111211122112121221112211221122121111111111111111111111", "positions_angstrom": [[4.716, 9.766, 12.435], [4.524, 10.298, 6.147], [1.972, 4.996, 6.693], [3.17, 10.495, 10.033], [1.854, 3.534, 10.71], [4.013, 2.939, 12.563], [3.104, 3.962, 7.263], [8.716, 5.222, 14.074], [5.941, 9.452, 11.455], [1.091, 8.966, 10.016], [8.027, 6.479, 13.243], [1.79, 10.146, 10.805], [0.917, 1.013, 10.961], [7.675, 3.166, 10.725], [4.598, 0.019, 7.785], [3.506, 0.895, 5.484], [0.924, 6.164, 7.158], [7.426, 4.479, 6.54], [9.435, 8.549, 8.857], [10.076, 5.736, 14.71], [6.946, 0.152, 11.727], [1.912, 10.171, 7.088], [0.801, 6.593, 8.727], [9.848, 1.529, 6.491], [2.521, 9.186, 16.532], [3.263, 0.124, 16.172], [3.828, 8.836, 5.923], [8.87, 1.641, 12.416], [4.62, 3.964, 6.596], [9.189, 4.193, 12.896], [3.21, 5.842, 11.122], [0.078, 7.722, 9.697], [3.237, 8.404, 8.441], [3.213, 4.237, 13.229], [3.272, 5.901, 15.018], [0.862, 2.767, 13.11], [3.383, 9.635, 13.288], [7.57, 10.186, 7.74], [6.895, 3.489, 13.094], [2.565, 8.672, 6.967], [9.336, 9.573, 12.5], [9.697, 3.078, 6.898], [8.201, 3.07, 12.234], [6.737, 8.098, 11.794], [6.781, 6.546, 12.125], [2.15, 1.126, 6.367], [9.974, 0.565, 7.804], [9.91, 5.659, 6.774], [6.497, 2.114, 7.127], [3.204, 4.382, 10.337], [7.138, 0.727, 6.557], [8.586, 0.207, 11.687], [8.919, 4.444, 7.246], [8.658, 4.427, 8.864], [4.135, 9.626, 9.07], [7.33, 4.423, 9.783], [5.423, 9.222, 9.939], [1.533, 2.292, 11.756], [6.092, 4.233, 8.742], [2.086, 9.57, 12.316], [2.488, 2.455, 7.262], [8.942, 10.105, 8.622], [6.124, 3.7, 7.199], [1.508, 7.546, 6.484], [8.492, 1.073, 5.712], [7.057, 5.681, 10.789], [8.838, 0.256, 10.087], [10.11, 7.085, 11.072], [3.309, 4.565, 8.728], [6.03, 0.002, 5.611], [0.724, 1.404, 5.634], [4.464, 3.578, 11.113], [3.584, 2.644, 22.698], [5.335, 3.761, 22.98], [0.088, 5.171, 22.498], [5.328, 5.132, 24.449], [2.187, 6.707, 17.313], [6.974, 0.247, 20.351], [6.886, 5.22, 20.416], [7.087, 1.178, 24.089], [7.085, 10.421, 22.507], [4.834, 2.376, 13.836], [1.834, 10.382, 24.461], [3.526, 5.086, 16.883], [7.082, 7.895, 22.69], [5.404, 9.211, 20.933], [1.648, 9.18, 20.838], [0.293, 9.272, 18.554], [8.869, 2.728, 19.202], [3.601, 10.466, 20.401], [0.27, 5.218, 20.334], [2.05, 7.603, 15.441], [3.573, 5.172, 22.498], [6.953, 5.546, 17.089], [8.838, 3.76, 22.983], [8.831, 5.135, 24.45], [1.993, 1.109, 19.885], [5.395, 3.843, 20.893], [8.84, 10.382, 24.459], [5.335, 10.383, 24.463], [5.332, 9.013, 22.99], [3.629, 4.804, 20.428], [3.582, 10.42, 22.506], [10.278, 6.926, 19.369], [0.087, 2.645, 22.7], [3.578, 6.423, 24.083], [1.835, 3.762, 22.986], [0.086, 0.134, 20.254], [0.086, 10.422, 22.502], [0.081, 7.896, 22.693], [5.338, 2.325, 24.509], [1.827, 7.575, 24.513], [0.034, 3.963, 18.802], [7.412, 6.936, 19.58], [5.195, 6.38, 17.499], [3.586, 1.176, 24.089], [3.399, 4.026, 18.591], [2.001, 3.877, 16.308], [7.413, 4.314, 18.584], [1.838, 2.325, 24.516], [5.333, 7.572, 24.511], [5.332, 4.138, 16.172], [8.161, 7.028, 17.068], [7.08, 6.425, 24.079], [7.352, 1.519, 18.668], [7.078, 5.171, 22.494], [1.746, 7.886, 19.081], [8.833, 9.013, 22.986], [0.087, 1.174, 24.09], [8.731, 9.713, 17.01], [5.045, 6.238, 20.35], [8.746, 8.256, 18.601], [7.089, 2.646, 22.696], [8.828, 7.575, 24.51], [8.901, 9.343, 20.552], [1.804, 3.891, 20.899], [1.831, 9.013, 22.986], [3.58, 7.896, 22.699], [3.505, 8.932, 19.048], [7.665, 4.68, 15.233], [1.832, 5.133, 24.46], [8.836, 2.326, 24.516], [8.825, 4.241, 20.798], [0.081, 6.427, 24.083], [1.679, 2.607, 18.23], [4.75, 0.24, 16.724], [0.385, 8.565, 15.063], [6.87, 0.284, 17.07], [5.397, 7.908, 19.167], [1.264, 4.348, 14.374], [6.889, 9.408, 18.776], [0.236, 10.175, 16.629], [3.228, 0.139, 14.524], [6.252, 3.128, 14.844], [3.44, 6.193, 12.998], [3.486, 8.118, 13.928], [2.057, 1.093, 16.708], [5.167, 1.097, 20.154], [2.146, 6.284, 20.178], [3.025, 1.734, 12.195], [8.923, 1.427, 20.713], [10.26, 1.382, 18.441], [10.099, 7.743, 13.053], [1.573, 6.562, 13.322], [5.388, 6.173, 12.873], [7.196, 1.792, 15.564]]}, "structure_after_r2SCAN": {"cell_angstrom": [10.5, 10.5, 30.0], "elements": "O Si O O O Si Si Si Si O O Si O O O O Si O O O O O O Si O Si O O O O O Si O O O O Si O O Si O O Si O Si Si O O O Si Si Si Si O Si Si O Si O O O Si Si O O O O O O O O O O Hf O O O Hf Hf Hf O O O Hf O O O O Hf Hf Hf Hf O Hf Hf O O O O O Hf Hf O O O Hf Hf Hf O O O O O O O Hf O O O O O O O Hf O O Hf Hf Hf O O Hf O O O O Hf O O O O O O Hf Yb O O Yb Yb Yb O Yb O Ta Ta O O O O O O O Yb O O O", "tags": "1001110111111100000110001101011101111010101110000101000111010000011100012222111221212111111121221122212122212222111211122112121221112211221122121111111111111111111111", "positions_angstrom": [[4.601, 9.501, 12.498], [4.524, 10.298, 6.147], [1.972, 4.996, 6.693], [3.144, 10.45, 10.038], [1.771, 3.422, 10.566], [3.872, 2.793, 12.496], [3.104, 3.962, 7.263], [8.551, 5.074, 14.263], [5.846, 9.296, 11.507], [1.101, 8.827, 10.024], [7.854, 6.289, 13.357], [1.75, 10.053, 10.767], [0.82, 0.886, 10.793], [7.745, 3.135, 10.74], [4.598, 0.019, 7.785], [3.506, 0.895, 5.484], [0.924, 6.164, 7.158], [7.426, 4.479, 6.54], [9.435, 8.549, 8.857], [9.934, 5.559, 14.884], [6.828, 0.016, 11.79], [1.912, 10.171, 7.088], [0.801, 6.593, 8.727], [9.848, 1.529, 6.491], [2.186, 8.832, 16.396], [2.965, -0.236, 16.16], [3.828, 8.836, 5.923], [8.746, 1.508, 12.462], [4.62, 3.964, 6.596], [9.083, 4.038, 13.099], [3.065, 5.741, 11.105], [0.028, 7.664, 9.687], [3.237, 8.404, 8.441], [3.02, 4.059, 13.154], [2.984, 5.628, 14.961], [0.669, 2.608, 12.896], [3.225, 9.424, 13.301], [7.57, 10.186, 7.74], [6.759, 3.314, 13.073], [2.565, 8.672, 6.967], [9.222, 9.438, 12.425], [9.697, 3.078, 6.898], [8.128, 2.962, 12.287], [6.647, 7.945, 11.858], [6.63, 6.39, 12.201], [2.15, 1.126, 6.367], [9.974, 0.565, 7.804], [9.91, 5.659, 6.774], [6.497, 2.114, 7.127], [3.127, 4.298, 10.302], [7.138, 0.727, 6.557], [8.463, 0.109, 11.678], [8.919, 4.444, 7.246], [8.658, 4.427, 8.864], [4.135, 9.626, 9.07], [7.332, 4.379, 9.796], [5.382, 9.148, 9.964], [1.416, 2.17, 11.58], [6.092, 4.233, 8.742], [1.971, 9.504, 12.296], [2.488, 2.455, 7.262], [8.942, 10.105, 8.622], [6.124, 3.7, 7.199], [1.508, 7.546, 6.484], [8.492, 1.073, 5.712], [6.974, 5.568, 10.858], [8.72, 0.232, 10.087], [9.965, 6.972, 11.0], [3.309, 4.565, 8.728], [6.03, 0.002, 5.611], [0.724, 1.404, 5.634], [4.367, 3.476, 11.079], [3.192, 2.069, 22.525], [4.942, 3.186, 22.806], [-0.304, 4.596, 22.324], [4.936, 4.557, 24.275], [1.845, 6.311, 17.218], [6.601, -0.329, 20.2], [6.475, 4.617, 20.25], [6.695, 0.603, 23.916], [6.693, 9.846, 22.334], [4.682, 2.189, 13.751], [1.441, 9.806, 24.288], [3.226, 4.686, 16.743], [6.69, 7.32, 22.517], [5.03, 8.652, 20.777], [1.251, 8.635, 20.705], [-0.082, 8.763, 18.418], [8.495, 2.191, 19.063], [3.213, 9.94, 20.252], [-0.131, 4.698, 20.183], [1.668, 7.246, 15.364], [3.181, 4.597, 22.324], [6.647, 5.213, 17.153], [8.446, 3.184, 22.809], [8.439, 4.559, 24.276], [1.597, 0.57, 19.774], [4.991, 3.309, 20.727], [8.448, 9.807, 24.286], [4.943, 9.807, 24.289], [4.94, 8.437, 22.816], [3.232, 4.32, 20.278], [3.19, 9.845, 22.332], [9.871, 6.407, 19.232], [-0.305, 2.07, 22.527], [3.186, 5.848, 23.91], [1.443, 3.187, 22.813], [-0.295, -0.399, 20.118], [-0.306, 9.847, 22.328], [-0.311, 7.321, 22.52], [4.946, 1.75, 24.336], [1.435, 7.0, 24.339], [-0.377, 3.479, 18.646], [6.962, 6.236, 19.105], [4.838, 6.034, 17.305], [3.194, 0.6, 23.916], [3.055, 3.611, 18.436], [1.713, 3.511, 16.152], [7.016, 3.703, 18.464], [1.445, 1.749, 24.343], [4.941, 6.997, 24.338], [5.066, 3.79, 16.107], [7.922, 6.616, 16.802], [6.688, 5.85, 23.905], [7.0, 0.946, 18.575], [6.685, 4.596, 22.32], [1.334, 7.358, 18.975], [8.441, 8.438, 22.812], [-0.305, 0.598, 23.916], [8.414, 9.266, 16.88], [4.684, 5.702, 20.174], [8.387, 7.764, 18.365], [6.697, 2.071, 22.522], [8.436, 7.0, 24.337], [8.5, 8.792, 20.39], [1.415, 3.341, 20.698], [1.439, 8.438, 22.813], [3.188, 7.32, 22.526], [3.085, 8.409, 18.928], [7.476, 4.384, 15.307], [1.439, 4.558, 24.286], [8.444, 1.75, 24.343], [8.431, 3.689, 20.653], [-0.311, 5.852, 23.91], [1.349, 2.211, 18.19], [4.418, -0.192, 16.804], [0.077, 8.329, 14.962], [6.542, -0.186, 16.911], [4.98, 7.415, 19.0], [0.999, 4.111, 14.235], [6.534, 8.85, 18.596], [-0.088, 9.842, 16.569], [3.085, -0.067, 14.532], [6.108, 2.845, 14.816], [3.238, 6.03, 12.982], [3.198, 7.896, 13.93], [1.763, 0.731, 16.696], [4.801, 0.533, 20.056], [1.726, 5.757, 20.067], [2.882, 1.61, 12.092], [8.582, 0.888, 20.572], [9.915, 0.895, 18.292], [9.861, 7.576, 12.975], [1.321, 6.346, 13.272], [5.202, 6.038, 12.898], [6.958, 1.41, 15.514]]}, "run_times": ["melt and quench of 2 cells with the learned potential PET-MAD, 64 runs (166 atoms): 2,061 to 5,567 s each on 4 vCPUs (AMD EPYC, Intel Xeon).", "r²SCAN relaxation in VASP, 128 runs (166 atoms): 935 to 7,889 s each on 16 vCPUs (AMD EPYC, Intel Xeon).", "HSE06 single point in VASP, 4 runs (166 atoms): 1,552 to 1,945 s each on 16 vCPUs (AMD EPYC)."]}